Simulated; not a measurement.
{"step": "TiCpCl3* + H* → TiCpCl2* + HCl*", "covered_by": "H*, 9 in the cell, or 6.6 a nm²", "abbreviations": {"Cp": "cyclopentadienyl, C5H5"}, "face": "γ-TiAl(110)", "about": "Part of a network of reactions for the thermal atomic layer deposition of TiAl on itself. The slab was cut from the crystal at rev-vdW-DF2's lattice (a = 2.808, c = 4.064 Å), and is 8.4 Å thick, with its lowest 57% of atoms held and Al outermost. Its indices are those of the usual four-atom cell, whose a is √2 times that one. In rev-vdW-DF2 it had the lowest surface energy, by only 1 to 3%, of 8 endings of 5 low-index faces that aren't polar, each in its smallest cell, at chemical potentials midway between those of the film's equilibria with its two neighbouring solids. In rev-vdW-DF2's tests of this slab with Cl, CO and an adatom, a finer k-mesh than the energies' moved an energy of adsorption by up to 0.02 eV (1.3%), a wider cell (where the site was the same) by 0.02 eV (1.4%), and more held layers by 0.09 eV (6.0%), where the percentages are of those energies' mean size. The film is taken to be this form of the crystal, though it may grow in another, or be amorphous. The clean slab has no moment in rev-vdW-DF2, but r²SCAN+rVV10 has a magnetic state that is 5 meV an atom lower, which isn't used.", "method": "Plane-wave PAW DFT in our DFT code. rev-vdW-DF2 made the structures and vibrations, from starts that learned potentials proposed, and r²SCAN+rVV10, optB88-vdW and RPBE are single points on those structures. optB88-vdW is close kin to rev-vdW-DF2, so their agreement shows little. RPBE has no dispersion, so it binds large fragments too weakly, to the slab and to each other. A star marks what is adsorbed. Energies are electronic, with no zero-point energy unless they say so. PET-MAD ran with D3 dispersion. The slab is Al48Ti36, with its lowest 48 atoms held, in a cell of 1.37 nm² by 27.5 Å, with a dipole correction. Its k-mesh is 2×2 shifted for structures and 3×3 for energies, which are extrapolated from a Gaussian smearing of 0.2 eV. Each energy had a search for lower electronic states. rev-vdW-DF2's also tested for a magnet, and the other methods have spin only where it found one. In a bond or a structure the slab's atoms are marked (s) and the layer's (l), and z is from the slab's highest atom under the layer alone. Atoms count as bonded within 1.22 times the sum of their covalent radii plus 0.1 Å, and hollows of different stacking aren't told apart. Wavenumbers are with the slab held still, so by the reduced mass the stretch of a bond to one of its atoms is too low, by up to about half where that atom is much the lighter. The layer is held still too, so the stretch of a heavy atom's bond to one of its light atoms can be several times too low. The layer's copies are spectators, and whatever the equation names is added to them. Every structure has that same count, which stay whole on the slab but are arranged anew, and its energy is taken against the layer alone, as its own search arranged it, which needn't be the lowest way. What is added can squeeze the spectators into the rest of a small cell, which can cost more than on a wide face at this coverage. Only a metal atom that is added, bare or in a complex, may bond to spectators, and not if one of its ligands is their like. Any other bond to one counts as another species, and so as another step. Whether such a layer would form, or last at a process's temperature, isn't tested here. Each reactant and product is at its lowest found, in a cell of its own with the whole layer. But TiCpCl3* was sought by landing the free molecule, so a lower form may lie behind a barrier. A path may pass through such a form, and the values still count from the given one.", "the_layer_alone_in_rev-vdW-DF2": {"copies_by_their_bonds": {"H to 1 Al and 2 Ti": 8, "H to 2 Al and 2 Ti": 1}}, "search": "The learned potential PET-MAD began 36 scans and 80 guesses with the bonds half made, tried tops in 80 further arrangements of the spectators, and refined the lowest. DFT tried 2 of its lowest paths, and a lower one may exist. Moves between sites, of the spectators too, are taken to be faster than the step.", "known_errors": ["Against 15 barriers of small molecules on Ru, Rh, Ir and NiAl, derived from measurements (three are those of functionals that match molecular beams, one of them RPBE), the mean absolute error was 0.41 eV (46% of the mean size) in rev-vdW-DF2, 0.50 (55%) in r²SCAN+rVV10, 0.35 (39%) in optB88-vdW and 0.16 (18%) in RPBE. On average rev-vdW-DF2 put the 7 from the gas 0.56 eV (77%) too low, the 5 splittings on the surface 0.29 eV (31%) too low and the 3 recombinations 0.28 eV (22%) too high. In rev-vdW-DF2, 29 differences between them of over 0.2 eV (0.87 on average) were 58% off, and 86% had the right sign. So rev-vdW-DF2 missed our pass mark (0.2 eV and 25%, with differences under 50% off and 85% right in sign). RPBE met it. Trends between faces are barely tested. No measured case had a halogen, a precursor or a large ligand, or was on Mo or a silicide.", "In all 26 whole reactions that were checked against tabulated enthalpies (of metal halides, carbonyls and RuO₄), all four methods put the way from the gaseous precursor to the film too far uphill, by a mean 1.6 to 1.9 eV a molecule (47% to 57% of the mean size). Their spread doesn't show this error, and how it's shared among the steps is unknown.", "That check is of clean faces. Among spectators only two values were checked, water's binding among O on Ru and CO's barrier to burning among O on Rh (with 0.44 of a layer, against the measured 0.5), and the mean absolute error was 0.18 eV (20% of the mean size) in rev-vdW-DF2, 0.33 (37%) in r²SCAN+rVV10, 0.18 (21%) in optB88-vdW and 0.27 (30%) in RPBE. These are too few for a pass.", "A lower arrangement may exist. A fragment that is no step's reactant has seldom had such a start.", "Of 161 random states and tops on covered faces, a search twice as long from another seed found one lower by over 0.1 eV for 29 (18%), by 1.12 eV at most, and only a higher one for 25. It found one for 1 of the 2 that had none.", "In 14 random cases with no spin in the narrower cells, VASP's r²SCAN+rVV10 gave the saddles' heights over their two ends within 0.008 eV of this program's on average (1.0% of their mean size), and 0.04 eV at worst."], "outcome": "On the lowest proposed path DFT couldn't converge this step's saddle, so the barrier is only an estimate, which may be too high or too low. The top is no stationary point: DFT relaxed it with its reacting coordinates held where PET-MAD's path was highest, and with springs on any other bond within the adsorbate that was about to part. Its distances from the slab were held too, as a first relaxation slid away from that point or was otherwise unsound. ", "in_rev-vdW-DF2": {"apart": {"TiCpCl3*": "Ti to 2 Al; Cl to 1 Al (×3)", "H*": "H to 1 Al and 2 Ti"}, "at_the_top": {"bonds_to_the_slab_Å": {"Ti1–Al(s)": [2.78, 2.92, 2.93, 3.12], "Ti1–Ti(s)": [2.93], "C10–Al(s)": [2.31], "Cl12–Al(s)": [2.34], "Cl13–Al(s)": [2.3]}, "own_bonds_Å": {"Ti1–C2": 2.29, "Ti1–C4": 2.4, "C2–C4": 1.41, "Ti1–C6": 2.42, "C4–C6": 1.41, "Ti1–C8": 2.31, "C6–C8": 1.43, "Ti1–C10": 2.26, "C2–C10": 1.46, "C8–C10": 1.46, "Ti1–Cl12": 2.56, "Ti1–Cl13": 2.6, "Cl14–H15": 1.28}, "bader_charge_e": -1.15, "bader_charges_e": {"Ti1": 1.27, "C2": -0.17, "C4": -0.09, "C6": -0.1, "C8": -0.22, "C10": -0.46, "Cl12": -0.79, "Cl13": -0.81, "Cl14": -0.37}, "work_function_eV": {"the_layer_alone": 3.94, "with_it": 3.92}, "moment_of_the_cell_μB": 0.17, "wavenumbers_cm-1": "304i 121i 42 47 59 74 79 96 105 130 146 163 175 181 203 232 246 261 318 328 560 579 719 742 752 817 819 858 900 942 977 1033 1057 1088 1210 1283 1346 1404 1414 2801 2980 3114 3131 3137 3151", "to_the_nearest_spectators_Å": ["H11–H(l) 2.22", "Ti1–H(l) 2.58", "H9–H(l) 2.69"], "structure_Å": "Ti1 0.00 0.00 1.74; C2 0.93 -1.58 3.12; H3 0.63 -2.62 3.03; C4 0.40 -0.64 4.02; H5 -0.44 -0.81 4.70; C6 1.06 0.59 3.84; H7 0.83 1.51 4.37; C8 2.01 0.46 2.79; H9 2.81 1.17 2.57; C10 1.97 -0.93 2.35; H11 2.88 -1.46 2.03; Cl12 -1.40 2.06 2.33; Cl13 -2.29 -1.03 2.42; Cl14 1.22 4.31 2.94; H15 0.23 3.55 2.65; Ti(s) -0.19 0.17 -1.18; Al(s) 1.80 -1.29 0.07; Al(s) -2.10 -1.25 0.15; Al(s) 1.74 1.60 0.02; Al(s) -2.07 1.68 0.13; H(l) 3.65 -1.14 -0.03; H(l) -0.26 1.71 -0.18; H(l) 3.59 1.57 0.02"}}, "notes": ["TiCpCl3* is bound differently on the clean face (Cl to 1 Al (×2)), so the two faces' values are of unlike states.", "The clean face's top is no saddle.", "Where a top lies below the reactants or the products, the barrier is only the rise to the higher of those."], "doubts": ["Some of these results are doubtful; see the notes after them."], "notes_on_the_results": {"doubts": ["TiCpCl3* has a moment, but r²SCAN+rVV10 would make the whole slab a magnet. So that method ran without spin, and its energy includes rev-vdW-DF2's change with spin, of -0.14 eV.", "TiCpCl3* on the clean face has a moment, but r²SCAN+rVV10 would make the whole slab a magnet. So that method ran without spin, and its energy includes rev-vdW-DF2's change with spin, of -0.10 eV.", "TiCpCl3* on the clean face has a moment in RPBE that differs from rev-vdW-DF2's by over 2 μB, so that energy may include the slab's own magnetism.", "The top has a moment, but r²SCAN+rVV10 would make the whole slab a magnet. So that method ran without spin, and its energy includes rev-vdW-DF2's change with spin, of -0.00 eV.", "The clean face's top has a moment, but r²SCAN+rVV10 would make the whole slab a magnet. So that method ran without spin, and its energy includes rev-vdW-DF2's change with spin, of -0.01 eV.", "The clean face's top has a moment in RPBE that differs from rev-vdW-DF2's by over 2 μB, so that energy may include the slab's own magnetism."]}, "run_times": ["a search for a fragment's layers with the learned potential PET-MAD (116 atoms): 2,488 s on 16 vCPUs (AMD EPYC).", "anneals by molecular dynamics, and relaxations with a learned potential, and not DFT (93 atoms): 123 s on one shared H100.", "relaxations with a learned potential, and not DFT (93 atoms): 2 s on one shared H100.", "rev-vdW-DF2 relaxation of a slab in our DFT code, 5 runs (93 atoms): 52 to 91 s each on 16 vCPUs (AMD EPYC, Intel Xeon).", "rev-vdW-DF2 single point on a slab in our DFT code, with a search for lower electronic states, 4 runs (93 to 108 atoms): 56 to 358 s each on 16 vCPUs (AMD EPYC, Intel Xeon).", "a search for a fragment's poses with the learned potential PET-MAD (98 atoms): 738 s on 16 vCPUs (AMD EPYC).", "a search for a step's saddles with the learned potential PET-MAD, 2 runs (99 to 108 atoms): 4,125 to 4,526 s each on 16 vCPUs (AMD EPYC).", "a search for a fragment's poses among spectators with the learned potential PET-MAD (107 atoms): 585 s on 16 vCPUs (AMD EPYC).", "rev-vdW-DF2 search for a saddle and its ends in our DFT code, with the learned potential PET-MAD choosing the steps, 2 runs (108 atoms): 8,829 to 9,664 s each on 16 vCPUs (AMD EPYC, Intel Xeon).", "r²SCAN+rVV10 single point on a slab in our DFT code, with a search for lower electronic states, 2 runs (93 to 108 atoms): 114 to 268 s each on 16 vCPUs (AMD EPYC, Intel Xeon).", "optB88-vdW single point on a slab in our DFT code, with a search for lower electronic states (93 atoms): 100 s on 16 vCPUs (Intel Xeon).", "RPBE single point on a slab in our DFT code, with a search for lower electronic states (93 atoms): 51 s on 16 vCPUs (Intel Xeon).", "rev-vdW-DF2 relaxation of a held top in our DFT code, with the learned potential PET-MAD choosing the steps (108 atoms): 361 s on 16 vCPUs (Intel Xeon).", "rev-vdW-DF2 single point on a slab in our DFT code, with a search for lower electronic states (108 atoms): 323 s on 32 vCPUs (Intel Xeon).", "optB88-vdW single point on a slab in our DFT code, with a search for lower electronic states (108 atoms): 311 s on 32 vCPUs (Intel Xeon).", "RPBE single point on a slab in our DFT code, with a search for lower electronic states (108 atoms): 275 s on 32 vCPUs (Intel Xeon).", "rev-vdW-DF2 force constants of an adsorbate by finite differences in our DFT code, 3 runs (108 atoms): 1,644 to 2,325 s each on 16 vCPUs (Intel Xeon)."]}